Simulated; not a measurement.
{"formula": "Gd2CuO4", "space_group": "I4/mmm", "property": "relaxed structure and ground state", "method": {"name": "PBEsol", "program": "dft", "in_general": "The crystal is relaxed with density functional theory in a plane-wave PAW code, using PBEsol, a GGA functional, with spin. DFT starts from a learned potential's guess (PET-MAD or PET-OMat) where that lies near the starting structure, and from the starting structure too where the guess goes far. A few collinear magnetic orders are tried wherever a moment survives, and the relaxation keeps the starting symmetry unless such an order lowers it. All this is at 0 K, for perfectly ordered crystals, without zero-point energy, spin–orbit coupling, a Hubbard U or long-range dispersion forces.", "caveats": ["The ground state's runs didn't search the filling of the open d or f shell, so a state of lower energy, perhaps with a gap, may have been missed."]}, "structure": {"cell": {"a": 3.853, "c": 11.788}, "sites": [["Gd", "4e", 0, 0, 0.3499], ["Cu", "2a", 0, 0, 0], ["O", "4c", 0, 0.5, 0], ["O", "4d", 0, 0.5, 0.25]], "relaxed_in": "PBEsol", "starting_structure": "a calculated one from the Materials Project", "before_relaxation": {"space_group": "I4/mmm", "cell": {"a": 3.881, "c": 11.863}, "sites": [["Gd", "4e", 0, 0, 0.3501], ["Cu", "2a", 0, 0, 0], ["O", "4c", 0, 0.5, 0], ["O", "4d", 0, 0.5, 0.25]]}}, "values": {"volume_Å3_per_atom": 12.5, "density_g_per_cm3": 8.39, "formation_energy_eV_per_atom": -2.707, "band_gap_eV": 0.0, "magnetic_order": "antiferromagnetic", "net_spin_moment_μB_per_formula_unit": 0.0, "largest_atomic_spin_moment_μB": 6.76}, "notes_on_the_results": {"notes": ["Relaxed Gd₂CuO₄: space group I4/mmm, 7 atoms in the primitive cell, 12.50 Å³ per atom, 8.39 g/cm³", "Neighbours: Gd has 8 O (4 at 2.26 and 4 at 2.62 Å) [GdO₈ cube]. Cu has 4 O at 1.93 Å [CuO₄ square]. O1 has 2 Cu at 1.93 Å (180° apart) and 4 Gd at 2.62 Å. O2 has 4 Gd at 2.26 Å. The shortest Gd–Cu distance is 3.25 Å, Gd–Gd 3.54 Å and Cu–Cu 3.85 Å.", "Formation energy: −2.707 eV per atom, from hcp Gd (space group P6_3/mmc, antiferromagnetic in PBEsol, unlike the real metal), fcc Cu (space group Fm-3m) and O₂ molecules.", "Magnetism: antiferromagnetic, with no net moment. Spins are opposed in all of the Gd–Gd pairs at 3.54 Å and in all at 3.60 Å. The spins form alternating (001) layers, 2.4 to 3.5 Å apart. The pairs that O bridges at over 140° are Gd–O–Gd at 5.23 Å (180°), all opposed. The moments within atomic spheres, whose radii are about 0.4 of each atom's shortest bond and so grow with it, are Gd ±6.76 μB.", "This is the lowest state found from nine collinear starts. On the structure relaxed from parallel spins, rougher runs with fewer k-points give the states these energies in meV per Gd, by the share of Gd–Gd pairs that are opposed: this order (all at 3.54 Å, all at 3.60 Å and all at 5.23 Å), −8.4; none at 3.54 Å, half at 3.60 Å and all at 5.23 Å, −7.4; none at 3.54 Å, all at 3.60 Å and none at 5.23 Å, −7.3; all at 3.54 Å, half at 3.60 Å and half at 5.23 Å, −6.1; parallel, 0. With the full k-points, and relaxed only where that promised a gain, this state lies 8.8 meV per Gd below parallel spins. This order promised next to none, so its structure is the one to which the parallel start relaxed.", "Band gap (PBEsol): none, so it is a metal. The density of states at the Fermi level, averaged over about 0.1 eV, is 0.10 per eV per atom."]}, "run_times": {"this_calculation": ["PBEsol single point, 14 runs (spin-polarised): from 8 s (7 atoms, 100 k-points) to 47 s (7 atoms, 972 k-points) on 4 vCPUs, summing to 5.7 min.", "PBEsol relaxation (7 atoms, 400 k-points, spin-polarised, 5 steps): 56 s on 4 vCPUs (Intel Xeon).", "PBEsol single point with band energies (7 atoms, 972 k-points, bands at 210 k-points, spin-polarised): 89 s on 4 vCPUs (Intel Xeon).", "Together these used 33 vCPU-minutes."]}}